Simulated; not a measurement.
{"formula": "ZrC", "space_group": "Fm-3m", "property": "a first look at the mean thermal expansion and, from orthorhombic up, each axis's", "method": {"name": "quasi-harmonic phonons in a learned potential, starting from the crystal as relaxed in r²SCAN", "program": "the learned potential PET-OMat", "settings": {"potential": "PET-OMat"}, "run_in": "PET-OMat", "by_quantity": ["bulk modulus: PET-OMat, Reuss's bound at 300 K, on a structure that the potential relaxed and DFT didn't", "Grüneisen parameter, linear thermal expansion: PET-OMat, quasi-harmonic to first order, on a structure that the potential relaxed and DFT didn't, at 300 K", "heat capacity: PET-OMat, quasi-harmonic to first order, at constant pressure, on a structure that the potential relaxed and DFT didn't, at 300 K", "mean linear thermal expansion: PET-OMat, quasi-harmonic to first order, on a structure that the potential relaxed and DFT didn't"], "in_general": "The potential, not DFT, relaxes the crystal, whose phonons are calculated with it pulled and pushed. Grüneisen's relation gives the expansion, at the volume of 0 K. A potential's phonons can change erratically with strain. Which axis expands most is often wrong. The potential gives the forces and stresses. Our own scripts relax the crystal and take its compliance and force constants by finite differences, phonopy interpolates those, and the scripts sum over the modes.", "caveats": ["This first-order formula was chosen here over the full quasi-harmonic one because it matched measured expansions better, and this crystal may have been among those compared."]}, "notes": ["Thermal expansion, quasi-harmonic to first order, in the learned potential PET-OMat, which learned PBE. The potential itself relaxed the crystal, to 13.06 Å³ per atom, and every value here is for that structure, which DFT didn't relax. The phonons are on a dense mesh, with the crystal pulled and pushed a little. It leaves out electrons, spins, defects, melting and other changes of phase, and any anharmonicity beyond the modes' shift with strain."], "structure": {"cell": {"a": 4.711}, "sites": [["Zr", "4a", 0, 0, 0], ["C", "4b", 0.5, 0.5, 0.5]], "relaxed_in": "r²SCAN", "starting_structure": "a measured one from the Crystallography Open Database"}, "values": {"mean_linear_thermal_expansion_at_300_K_by_a_learned_potential_in_10⁻⁶/K": 7.2, "mean_linear_thermal_expansion_from_300_to_1000_K_by_a_learned_potential_in_10⁻⁶/K": 8.5, "mean_Grüneisen_parameter_at_300_K_by_a_learned_potential": 1.86, "thermal_pressure_coefficient_at_300_K_by_a_learned_potential_in_MPa/K": 4.53, "Reuss_bulk_modulus_at_300_K_by_a_learned_potential_in_GPa": "206.6 (and 213.5 at 0 K without vibrations)", "heat_capacity_at_constant_pressure_at_300_K_by_a_learned_potential_in_J/(K·mol_of_atoms)": 19.5, "thermal_expansion_along_a_at_300_K_by_a_learned_potential_in_10⁻⁶/K": 7.2, "thermal_expansion_along_b_at_300_K_by_a_learned_potential_in_10⁻⁶/K": 7.2, "thermal_expansion_along_c_at_300_K_by_a_learned_potential_in_10⁻⁶/K": 7.2}, "notes_on_the_results": {"notes": ["At 300 K the mean linear coefficient is 7.2 × 10⁻⁶/K. The mean coefficient is 2.8 at 100 K, 5.8 at 200 K, 7.9 at 400 K, 8.3 at 500 K, 8.7 at 700 K, 8.9 at 1000 K and 9.0 at 1300 K, and averages 8.5 from 300 to 1000 K. The modes and the stiffness are kept as at 0 K, so a real crystal's coefficient usually rises further when hot.", "At 300 K the coefficient is the mean Grüneisen parameter, 1.86, times the heat capacity, 2.43 J/(K cm³), over three times the bulk modulus, 209.0 GPa by Reuss's bound, all at the volume that zero-point motion gives at 0 K. The first two multiply to the thermal pressure coefficient, by which the pressure rises at fixed volume: 4.53 MPa/K.", "The lower half of the modes, at 204 cm⁻¹ on average and with 99% of their kinetic energy on Zr, have a Grüneisen parameter of 2.00, and add 4.6 × 10⁻⁶/K to the mean coefficient. For the upper half (510 cm⁻¹, 99% on C) those are 1.66 and 2.6.", "Zero-point motion changes the static crystal's volume by +0.65%, and warming to 300 K by a further +0.36%. That takes the bulk modulus from the static crystal's 213.5 GPa to 206.6. The heat capacity at 300 K is 19.2 J/(K·mol of atoms) at constant volume, and 19.5 at constant pressure."]}, "run_times": {"this_calculation": ["The learned potential PET-OMat, relaxation (2 atoms): 9 s on 4 vCPUs (AMD EPYC).", "The learned potential PET-OMat, relaxation, and quasi-harmonic phonons in supercells (2-atom unit cell): 24 s on 4 vCPUs (AMD EPYC).", "Together these used 2.2 vCPU-minutes."]}}